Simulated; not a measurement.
{"formula": "Ti5Si", "space_group": "R32", "property": "relaxed structure and formation energy", "method": {"name": "r²SCAN", "program": "dft", "known_error": "On alloys and other crystals with few anions or none in our tests, it missed measured formation enthalpies by 0.05 eV per atom and volumes by 1.5% on average. Its competing phases and elements may have used one too. Put on one zero, their energies agreed within 0.13 meV per atom in nine of ten, but about one magnetic run in fifty ended in another state."}, "notes": ["A learned potential took the relaxation's first steps, and DFT finished it. No distortion of lower symmetry was looked for, except any that an order of spins or orbitals brings, so the crystal may be unstable against one.", "The hull is built from a list of measured and predicted phases of these elements, in the same method. Most of those were relaxed by a learned potential and then loosely by DFT, which in a few left the potential's cell as it was.", "In our tests the cohesive energies of 22 transition metals missed by 0.4 eV per atom on average, and a compound carries its elements' errors in proportion.", "The states at the Fermi level are averaged over about 0.1 eV.", "A label such as Ti1 counts that element's sites, in the structure's order.", "The formation energy is relative to ω-Ti (lower in r²SCAN than its usual form) and diamond Si.", "Our list of phases has no other structure of this formula, so none was compared.", "The relaxed crystal is itself among the listed phases, one from the Materials Project."], "values": {"formation_energy_eV_per_atom": -0.304, "energy_above_hull_meV_per_atom": 53, "cohesive_energy_eV_per_atom": 4.99, "band_gap_eV": 0.0, "states_at_fermi_level_per_eV_per_atom": 0.73, "unenhanced_sommerfeld_coefficient_mJ_per_K2_per_mol_of_atoms": 1.72, "density_g_per_cm3": 4.58, "volume_Å3_per_atom": 16.17, "magnetic_order": "none", "dimensions_of_bonding": 3, "is_polar": false, "nearest_neighbours_Å": {"Ti–Ti": 2.67, "Ti–Si": 2.7}, "neighbours": {"Ti1": "9 Ti (3 at 2.83, 3 at 2.87 and 3 at 2.94 Å) and 3 Si at 2.91 Å [anticuboctahedron]", "Ti2": "10 Ti (8 at 2.67 to 2.87 and 2 at 3.45 Å) and 2 Si at 2.70 Å", "Si": "12 Ti (6 at 2.70 and 6 at 2.91 Å) [anticuboctahedron]"}, "lowest_mixture_of_other_formulas": [{"formula": "Ti2Si", "space_group": "I4/mcm", "share_of_atoms": 0.5, "formation_energy_eV_per_atom": -0.714, "structure_is_by_analogy": true}, {"formula": "Ti", "share_of_atoms": 0.5}], "energy_above_that_mixture_meV_per_atom": 53}, "structure": {"cell": {"a": 5.033, "c": 13.266}, "sites": [["Ti", "6c", 0, 0, 0.1511], ["Ti", "9d", 0.6038, 0, 0], ["Si", "3b", 0, 0, 0.5]], "relaxed_in": "r²SCAN", "before_relaxation": {"source": "a calculated one from the Materials Project", "space_group": "R32", "cell": {"a": 5.046, "c": 13.323}, "sites": [["Ti", "6c", 0, 0, 0.1514], ["Ti", "9d", 0.6054, 0, 0], ["Si", "3b", 0, 0, 0.5]]}}, "notes_on_the_results": {"notes": ["No lower state came from starting with parallel or opposed spins."]}, "run_times": {"relaxation_and_ground_state": ["The learned potential PET-MAD, first guess at the structure, which DFT may not use (6 atoms): 10 s on 4 vCPUs (AMD EPYC).", "r²SCAN single point, 10 runs: from 4 s (6 atoms, 400 k-points, light settings) to 15 s (12 atoms, 200 k-points, spin-polarised, light settings) on 4 vCPUs (AMD EPYC), summing to 93 s.", "r²SCAN single point, 2 runs (12 atoms, 200 k-points, spin-polarised, light settings): 12 to 22 s each on 16 vCPUs (AMD EPYC).", "r²SCAN relaxation (6 atoms, 432 k-points, 7 steps): 13 s on 4 vCPUs (AMD EPYC).", "r²SCAN single point with band energies (6 atoms, 448 k-points, bands at 247 k-points): 13 s on 4 vCPUs (AMD EPYC).", "Together these used 18 vCPU-minutes."]}}